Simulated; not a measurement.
{"property": "formation energy and charge levels of a defect in a 2D semiconductor or insulator", "host": "monolayer WS₂ (2H)", "formula": "WS2", "defect": "an interstitial of Nb inside the layer", "symbol": "Nb_i", "series": ["Interstitials in monolayer WS₂, with what is put in changing", "Monolayers with Nb as an interstitial, with the host changing"], "method": "Plane-wave PAW DFT in our DFT code, on a free-standing monolayer that repeats only in its plane, with no symmetry and no vibrations. r²SCAN+rVV10 made 99 rough relaxations in a cell of 48 sites at one k-point, from different sites, remade bonds, random moves and net spins, and from the lowest neutral shapes among 120 relaxations in the learned potential PET-MAD and in another. r²SCAN+rVV10 relaxed the lowest few at each charge in the main cell of 108 sites at Γ, and HSE06, which has no dispersion here, relaxed the lowest few of those, and each charge's shape at the next. r²SCAN+rVV10 also tried HSE06's lowest. rev-vdW-DF2 relaxed only r²SCAN+rVV10's lowest, or failing that HSE06's. Each of these three functionals has its own lattice, which is held. Forces were brought under 0.025 eV/Å. The charges from −2 to +2 were tried. The screened hybrid is a single point on HSE06's structure. It is r²SCAN with a share of exact exchange that follows the sheet's calculated screening, from 7% at short range to 100% at long range. Spin–orbit coupling is only in the values that name it, which are single points with any moment along the normal. Each listed charge's lowest state in the main cell was tested by our DFT code's search for lower electronic states. A charged cell is corrected to a lone defect by our own form of the dielectric-slab correction (after Komsa and others, Phys. Rev. X 4, 031044), with r²SCAN+rVV10's static polarisabilities and the far atoms' potentials.", "lab_check_and_known_error": "This kind missed its lab check for levels, sites and ionisation energies, and passed it for the type of doping. The levels were measured by tunnelling in Mo and W dichalcogenides on substrates, while these sheets are free, and are themselves uncertain by 0.1 to 0.35 eV. With spin–orbit shifts added, HSE06's one-electron levels missed 21 measured depths by 0.30 eV on average (14% of the gap, against a mark of 10%), mostly by being shallower, and ordered 87% of clearly different pairs rightly. Its charge transition levels missed 12 by 0.29 eV (15%), the screened hybrid's by 0.27 (14%), and both ordered only 55% rightly. HSE06 had the measured type of doping in 24 of 26 cases, and the site, shape or spin in 10 of 14, some of them measured on thicker crystals, and two hosts' ionisation energies missed by 3% on average. Before doubtful measurements were set aside those were 25 of 29, 10 of 15 and, for three hosts, 6%. No formation energy was checked against a measurement. In r²SCAN+rVV10, and mostly in Mo and W dichalcogenides, a cell about twice as large moved formation energies and levels by 0.02 eV on average (under 1% of the mean energy or gap), though a shallow carrier's can move by 0.2. In that functional VASP repeated 49 formation energies to 0.02 eV on average (0.7% of their mean size), and 99 levels to under 0.01 eV (0.3% of the gap). In 59 cases from across this kind, a search with three times the starts found an HSE06 state that was over 0.1 eV lower (4% of a typical gap) at 10 of 195 charges, by up to 0.85 eV, though at none in a Mo or W dichalcogenide.", "definitions": "A defect counts as named while its guests stay near their sites and no other atom leaves its own by most of a bond. Other defects of the same atoms, such as swaps, weren't searched in full. Charge transition levels are thermodynamic, between the lowest shapes and spins found at each charge, and include the weakly screened energy of charging a sheet in vacuum. Of the band gaps, only the screened hybrid's and G₀W₀'s have that energy too, so a level just beyond another method's edge (a negative depth) can be inside a free sheet's gap. The screened hybrid's depths can be a few tenths of an eV too large, as its gap is mostly wider than G₀W₀'s and lacks spin–orbit coupling. A substrate or a dielectric would narrow the gap, and make donors and acceptors shallower. A carrier spreads over the cell if its mean weight on the outer half of the atoms is over 60% of that on all. A charge that is only such a carrier isn't counted, and a method that doesn't hold a charge has no value for its levels. A defect that is positive at mid-gap acts as a donor, and one that is negative as an acceptor, while a neutral one may still be a deep trap. There two charges are given where a level lies within 0.1 eV, and a neutral defect's spread carrier counts as given up. The screening length is 2π times the in-plane polarisability. One-electron levels are Kohn–Sham eigenvalues above that method's valence band, aligned by the far atoms with no charge correction. They're among the ten bands on either side of the last filled one, less those that spread over the cell. Without spin or spin–orbit coupling each holds two electrons. HSE06's solid reservoirs have r²SCAN+rVV10's cells, which are scaled to its own minimum unless they hold layers, chains or molecules. In a limit that is rich in one of the host's elements, the monolayer sets the other's, and no further compound is considered. A method in which the monolayer is unstable against its elements has no such limits. Heights count from the bent sheet, and nearest atoms are in Å from the defect's middle, with z along the normal. Moments are Hirshfeld's. A small v is a vacancy.", "notes": ["In HSE06 and r²SCAN+rVV10 neutral Nb_i is metastable, since the same atoms are lower as another defect, which is described at the end. No barrier between them was calculated, and no other neutral value is of that form.", "In HSE06 the level to the charge +2 lies well inside the valence band, and isn't listed.", "In r²SCAN+rVV10 the level to the charge -2 lies well inside the conduction band, and isn't listed."], "host_values": {"lattice_constants_Å": {"HSE06": [3.159], "r²SCAN+rVV10": [3.17], "rev-vdW-DF2": [3.173]}, "bonds_in_HSE06_Å": {"W–S": [2.4]}, "band_gap_eV": {"HSE06": 2.36, "screened hybrid": 2.93, "r²SCAN+rVV10": 1.97, "rev-vdW-DF2": 1.86, "r²SCAN+rVV10 with spin–orbit coupling": 1.71, "G₀W₀ from r²SCAN, on HSE06's structure": 2.7}, "valence_band_from_the_vacuum_eV": {"HSE06": -6.11, "screened hybrid": -6.43, "r²SCAN+rVV10": -5.95, "rev-vdW-DF2": -5.93, "r²SCAN+rVV10 with spin–orbit coupling": -5.72}, "static_screening_length_in_r²SCAN+rVV10_Å": 37.7, "formation_energy_eV_per_formula_unit": {"HSE06": -2.74, "r²SCAN+rVV10": -2.55, "rev-vdW-DF2": -2.49}}, "formation_energy_when_neutral_eV": {"caution": "Some of these results are doubtful; see the notes after them.", "from bcc Nb": {"HSE06": 5.18, "r²SCAN+rVV10": 5.15, "rev-vdW-DF2": 5.04}, "notes_on_the_results": {"caution": ["At the charge 0 the same atoms were 2.1 eV lower as another defect, in HSE06, which isn't counted."]}}, "energy_released_as_the_free_neutral_atom_joins_the_sheet_eV": {"HSE06": 0.97, "r²SCAN+rVV10": 1.61, "rev-vdW-DF2": 2.31}, "charge_with_the_Fermi_level_at_mid_gap": {"HSE06": "0", "screened hybrid": "0", "r²SCAN+rVV10": "0", "rev-vdW-DF2": "0"}, "charges_stable_within_the_gap": {"HSE06": [1, 0, -1], "screened hybrid": [1, 0, -1]}, "charge_transition_levels": [{"transition": "(+1/0)", "caution": "Some of these results are doubtful; see the notes after them.", "from_the_vacuum_eV": {"HSE06": -5.71, "screened hybrid": -5.7, "r²SCAN+rVV10": -5.7, "rev-vdW-DF2": -5.78, "r²SCAN+rVV10 with spin–orbit coupling": -5.69}, "above_the_valence_band_eV": {"HSE06": 0.4, "screened hybrid": 0.73, "r²SCAN+rVV10": 0.26, "rev-vdW-DF2": 0.15, "r²SCAN+rVV10 with spin–orbit coupling": 0.03}, "below_the_conduction_band_eV": {"HSE06": 1.96, "screened hybrid": 2.2, "r²SCAN+rVV10": 1.72, "rev-vdW-DF2": 1.72, "r²SCAN+rVV10 with spin–orbit coupling": 1.68}, "notes_on_the_results": {"caution": ["At the charge +1 the same atoms were 0.5 eV lower as another defect, in HSE06, which isn't counted. At the charge 0 the same atoms were 2.1 eV lower as another defect, in HSE06, which isn't counted."]}}, {"transition": "(0/-1)", "caution": "Some of these results are doubtful; see the notes after them.", "from_the_vacuum_eV": {"HSE06": -4.73, "screened hybrid": -4.73, "r²SCAN+rVV10": -4.74, "rev-vdW-DF2": -4.83, "r²SCAN+rVV10 with spin–orbit coupling": -4.71}, "above_the_valence_band_eV": {"HSE06": 1.39, "screened hybrid": 1.7, "r²SCAN+rVV10": 1.21, "rev-vdW-DF2": 1.1, "r²SCAN+rVV10 with spin–orbit coupling": 1.01}, "below_the_conduction_band_eV": {"HSE06": 0.97, "screened hybrid": 1.23, "r²SCAN+rVV10": 0.76, "rev-vdW-DF2": 0.76, "r²SCAN+rVV10 with spin–orbit coupling": 0.7}, "notes_on_the_results": {"caution": ["At the charge 0 the same atoms were 2.1 eV lower as another defect, in HSE06, which isn't counted."]}}], "agreement_of_the_methods": "HSE06, r²SCAN+rVV10 and rev-vdW-DF2 agree on the sign of the formation energy from the elements, and span 0.14 eV, or 3% of the largest. HSE06, screened hybrid, r²SCAN+rVV10 and rev-vdW-DF2 agree on its charge at mid-gap. From the vacuum, the 4 functionals' (+1/0) levels span 0.08 eV, or 3% of HSE06's gap. From the vacuum, the 4 functionals' (0/-1) levels span 0.10 eV, or 4% of HSE06's gap.", "states": [{"charge": 1, "method": "HSE06", "net_spin_μB": 2, "structure": "One W lies 1.05 Å along the normal from a site of W, with 3 S at 2.26 Å, 1 Nb at 2.39 Å and 6 W at 3.37 Å. From it, that site's other neighbours are 3 S at 3.66 Å. One Nb lies 1.34 Å along the normal from a site of W, with 3 S at 2.31 Å and 7 W at 2.39 and 3.47 (×6) Å.", "largest_moments_μB": ["W 0.74", "Nb 0.20", "W 0.09", "W 0.09", "W 0.09", "W 0.09", "W 0.09"], "Bader_charges_e": ["W +0.99", "Nb +1.47"], "one_electron_levels_in_the_gap_eV": {"HSE06": ["0.18: up, filled, 56% on W, 41% on S", "0.22 (×2): up, filled, 65% on W, 29% on S, 5% on Nb", "2.04 (×2): up, empty, 39% on W, 32% on Nb, 29% on S", "0.29: down, filled, 56% on W, 41% on S", "1.02 (×2): down, empty, 55% on W, 29% on S, 17% on Nb"], "r²SCAN+rVV10 with spin–orbit coupling": ["0.04: filled", "0.12: filled", "0.19: filled", "0.41: empty", "0.54: empty", "1.39: empty", "1.43: empty", "1.68: empty"]}, "charge_correction_eV": 0.81, "nearest_atoms": ["W 0.00 0.00 -1.01", "Nb 0.00 0.00 1.38", "S 0.00 2.14 -1.73", "S 1.86 -1.07 -1.74", "S -1.86 -1.07 -1.73", "S 1.95 -1.13 1.87", "S 0.00 2.26 1.87", "S -1.95 -1.13 1.87", "W 3.20 -0.02 0.04", "W 1.62 -2.76 0.04", "W -3.20 -0.02 0.04", "W -1.62 -2.76 0.04", "W -1.59 2.78 0.04", "W 1.58 2.78 0.04", "S 3.18 1.84 1.57", "S 0.00 -3.67 1.57", "S -3.18 1.84 1.57", "S 3.16 1.82 -1.51", "S -3.16 1.83 -1.51", "S 0.00 -3.65 -1.51"], "next_states_found": [{"higher_by_eV": {"HSE06": 0.07}, "net_spin_μB": 0, "structure": "One W lies 1.06 Å along the normal from a site of W, with 3 S at 2.26 Å, 1 Nb at 2.38 Å and 6 W at 3.37 (×3) and 3.38 (×3) Å. From it, that site's other neighbours are 3 S at 3.65 and 3.67 (×2) Å. One Nb lies 1.32 Å along the normal from a site of W, with 3 S at 2.31 Å and 7 W at 2.38, 3.46 (×4) and 3.48 (×2) Å. Its moments are opposed (a broken-symmetry state), so this isn't a true gap between multiplets."}]}, {"charge": 0, "method": "HSE06", "net_spin_μB": 1, "structure": "One W lies 1.05 Å along the normal and 0.07 Å sideways from a site of W, with 3 S at 2.27 Å, 1 Nb at 2.33 Å and 6 W at 3.31 (×2), 3.40 (×2) and 3.41 (×2) Å. From it, that site's other neighbours are 3 S at 3.62 and 3.67 (×2) Å. One Nb lies 1.29 Å along the normal and 0.10 Å sideways from a site of W, with 3 S at 2.32 Å and 7 W at 2.33, 3.38 (×2), 3.48 (×2) and 3.51 (×2) Å.", "largest_moments_μB": ["W 0.39", "Nb 0.09", "W 0.08", "W 0.08", "W 0.07", "W 0.07"], "Bader_charges_e": ["W +0.93", "Nb +1.39"], "one_electron_levels_in_the_gap_eV": {"HSE06": ["0.41: up, filled, 59% on W, 38% on S", "0.46 (×2): up, filled, 61% on W, 31% on S, 8% on Nb", "0.48: down, filled, 56% on W, 41% on S", "0.54: down, filled, 60% on W, 29% on S, 12% on Nb", "1.25: down, empty, 56% on W, 28% on S, 16% on Nb"], "r²SCAN+rVV10 with spin–orbit coupling": ["0.20: filled", "0.26: filled", "0.30: filled", "0.35: filled", "0.39: filled", "0.67: empty"]}, "nearest_atoms": ["W -0.01 -0.01 -1.01", "Nb 0.01 0.01 1.33", "S -0.09 2.14 -1.74", "S 1.81 -1.15 -1.74", "S -1.88 -1.09 -1.70", "S 1.90 -1.22 1.88", "S -0.10 2.26 1.88", "S -1.96 -1.13 1.83", "W -3.26 -0.04 0.04", "W -1.66 -2.80 0.04", "W 3.13 -0.13 0.04", "W 1.45 2.78 0.04", "W -1.67 2.76 0.04", "W 1.56 -2.83 0.04", "S 3.05 1.76 1.56", "S 3.04 1.76 -1.48"]}, {"charge": -1, "method": "HSE06", "net_spin_μB": 0, "structure": "One Nb lies 1.32 Å from the sheet's middle plane, in line with a site of W along the normal, with 7 W at 2.28 and 3.45 (×6) Å and 3 S at 2.34 Å. Of the host's atoms, these have drawn apart: S–W from 2.40 to 3.64 Å (×3).", "Bader_charges_e": ["Nb +1.31"], "one_electron_levels_in_the_gap_eV": {"HSE06": ["0.69: filled, 55% on W, 42% on S", "0.77 (×2): filled, 59% on W, 28% on S, 12% on Nb"], "r²SCAN+rVV10 with spin–orbit coupling": ["0.49 (×4): filled", "0.63 (×2): filled"]}, "charge_correction_eV": 0.77, "nearest_atoms": ["Nb 0.00 0.00 1.29", "W 0.00 0.00 -0.99", "S 0.00 2.27 1.86", "S 1.96 -1.14 1.86", "S -1.96 -1.13 1.86", "W 1.56 2.80 0.04", "W 3.21 -0.05 0.04", "W -1.57 2.81 0.04", "W 1.64 -2.76 0.04", "W -3.22 -0.05 0.05", "W -1.65 -2.76 0.05", "S 3.16 1.82 1.56", "S -3.16 1.82 1.57", "S 0.00 -3.65 1.57", "S -1.87 -1.08 -1.71", "S 0.00 2.16 -1.71", "S 1.87 -1.08 -1.72"]}], "lowest_neutral_shapes_of_the_search": [{"method": "r²SCAN+rVV10, roughly, in the small cell", "above_the_lowest_eV": 0.0, "net_spin_μB": 1, "structure": "One W lies 1.08 Å along the normal and 0.08 Å sideways from a site of W, with 3 S at 2.26 Å, 1 Nb at 2.35 Å and 6 W at 3.32 (×2), 3.40 (×2) and 3.42 (×2) Å. From it, that site's other neighbours are 3 S at 3.66 and 3.69 (×2) Å. One Nb lies 1.27 Å along the normal and 0.09 Å sideways from a site of W, with 3 S at 2.32 Å and 7 W at 2.35, 3.38 (×2), 3.47 (×2) and 3.50 (×2) Å."}, {"method": "r²SCAN+rVV10, roughly, in the small cell", "above_the_lowest_eV": 0.45, "net_spin_μB": 1, "structure": "One W lies 1.62 Å along the normal and 0.93 Å sideways from a site of W, with 4 S at 2.27 (×2), 2.49 and 2.58 Å, 1 Nb at 2.39 Å and 4 W at 2.90 (×2) and 3.77 (×2) Å. From it, that site's other neighbours are 3 S at 3.76 (×2) and 4.56 Å. One Nb lies 0.55 Å along the normal from a site of W, with 4 S at 2.36 (×2), 2.41 and 2.51 Å and 7 W at 2.39, 3.18 (×2), 3.30 (×2) and 3.32 (×2) Å."}, {"method": "r²SCAN+rVV10, roughly, in the small cell", "above_the_lowest_eV": 1.41, "net_spin_μB": 1, "structure": "One W lies 0.96 Å along the normal and 0.84 Å sideways from a site of W, with 5 S at 2.25, 2.30, 2.42, 2.71 and 2.81 Å, 1 Nb at 2.50 Å and 4 W at 2.76 (×2), 3.45 and 3.55 Å. From it, that site's other neighbours are 2 S at 3.55 and 4.41 Å. One Nb lies 1.09 Å along the normal and 0.75 Å sideways from a site of W, with 5 S at 2.31, 2.34, 2.45, 2.61 and 2.86 Å and 5 W at 2.50, 2.84, 2.89, 3.48 and 3.55 Å. The sheet bends by 0.2 Å across the cell."}], "the_same_neutral_atoms_as_another_defect": {"lower_by_eV": {"HSE06": 2.12, "r²SCAN+rVV10": 2.07}, "method": "HSE06", "net_spin_μB": 1, "structure": "One S lies 2.25 Å outwards and 0.59 Å sideways from a site of S, with 1 Nb at 2.16 Å. From it, that site's other neighbours are 3 W at 3.94 and 4.47 (×2) Å. One Nb lies 0.55 Å outwards and 0.73 Å sideways from a site of S, with 3 S at 2.16 and 2.55 (×2) Å and 4 W at 2.72 (×2), 3.21 and 3.58 Å."}, "run_times": ["r²SCAN+rVV10 single point in our DFT code (48 atoms): 13 s on 4 vCPUs (AMD EPYC).", "r²SCAN+rVV10 rough relaxations of the search, up to eight in turn, in our DFT code, 20 runs (49 atoms): 37 to 3,822 s each on 4 vCPUs (AMD EPYC 9755).", "relaxations with a learned potential, and not DFT (49 atoms): 7 s on one shared H100.", "relaxations with the learned potential PET-MAD, and not DFT (49 atoms): 220 s on 16 vCPUs (AMD EPYC).", "r²SCAN+rVV10 single point in our DFT code, 6 runs (108 to 109 atoms): 21 to 105 s each on 16 vCPUs (AMD EPYC, Intel Xeon 6975P-C, Intel Xeon Platinum 8488C).", "r²SCAN+rVV10 relaxation in our DFT code, 10 runs (109 atoms): 77 to 274 s each on 16 vCPUs (AMD EPYC 9755, Intel Xeon 6975P-C, Intel Xeon Platinum 8488C).", "HSE06 single point in our DFT code (108 atoms): 15 s on one H200.", "HSE06 relaxation in our DFT code, 11 runs (109 atoms): 13 to 41 s each on one H100.", "r²SCAN+rVV10 search for a lower electronic state in our DFT code, 6 runs (109 atoms): 279 to 1,192 s each on 16 vCPUs (AMD EPYC 9755, Intel Xeon 6975P-C, Intel Xeon Platinum 8375C).", "HSE06 search for a lower electronic state in our DFT code, 5 runs (109 atoms): 30 to 52 s each on one H100.", "screened hybrid single point in our DFT code (108 atoms): 20 s on one H200.", "screened hybrid single point with a search for a lower electronic state in our DFT code, 4 runs (109 atoms): 41 to 95 s each on one H100.", "rev-vdW-DF2 single point in our DFT code (108 atoms): 19 s on 16 vCPUs (AMD EPYC).", "rev-vdW-DF2 relaxation with a search for a lower electronic state in our DFT code, 4 runs (109 atoms): 69 to 275 s each on 16 vCPUs (AMD EPYC 9755, Intel Xeon 6975P-C).", "r²SCAN+rVV10 spin–orbit single point in our DFT code (108 atoms): 9 s on one H200.", "r²SCAN+rVV10 spin–orbit single point with a search for a lower electronic state in our DFT code, 4 runs (109 atoms): 25 to 52 s each on one H100."]}